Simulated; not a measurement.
{"formula": "Ba4Cu3Ag", "space_group": "Pmm2", "property": "electric field gradients and quadrupole couplings", "method": {"name": "r²SCAN", "program": "dft", "known_error": "In our tests on 74 crystals, 83 quadrupole couplings of various elements lay typically 10% from the measured ones, and within 25% four times in five, though small ones can be far off."}, "notes": ["The gradients are for atoms at rest. Vzz is the tensor's principal value of largest size. A coupling is the size of eQVzz/h, for the isotope's tabulated quadrupole moment Q (Stone, IAEA, INDC(NDS)-0833, 2021). A site's number counts its element's sites in the structure's order."], "caution": "Some of these results are doubtful; see the notes after them.", "structure": {"cell": {"a": 4.574, "b": 4.542, "c": 13.356}, "sites": [["Ba", "1a", 0, 0, 0], ["Ba", "1b", 0, 0.5, 0.4971], ["Ba", "1c", 0.5, 0, 0.728], ["Ba", "1d", 0.5, 0.5, 0.2351], ["Cu", "1a", 0, 0, 0.3265], ["Cu", "1b", 0, 0.5, 0.8118], ["Cu", "1c", 0.5, 0, 0.4063], ["Ag", "1d", 0.5, 0.5, 0.9171]], "relaxed_in": "r²SCAN", "starting_structure": "a calculated one from the Alexandria database"}, "values": {"sites": {"Ba1": {"Vzz_1e21_V_per_m2": 4.83, "asymmetry": 0.32, "isotope": "137Ba", "quadrupole_coupling_size_MHz": 27.5, "highest_NQR_line_MHz": 14.0}, "Ba2": {"Vzz_1e21_V_per_m2": 3.66, "asymmetry": 0.76, "isotope": "137Ba", "quadrupole_coupling_size_MHz": 20.9, "highest_NQR_line_MHz": 11.4}, "Ba3": {"Vzz_1e21_V_per_m2": 3.98, "asymmetry": 0.4, "isotope": "137Ba", "quadrupole_coupling_size_MHz": 22.7, "highest_NQR_line_MHz": 11.7}, "Ba4": {"Vzz_1e21_V_per_m2": 3.42, "asymmetry": 0.81, "isotope": "137Ba", "quadrupole_coupling_size_MHz": 19.5, "highest_NQR_line_MHz": 10.8}, "Cu1": {"Vzz_1e21_V_per_m2": -4.13, "asymmetry": 0.83, "Vzz_axis": "along a", "isotope": "63Cu", "quadrupole_coupling_size_MHz": 22.0, "highest_NQR_line_MHz": 12.2}, "Cu2": {"Vzz_1e21_V_per_m2": 3.47, "asymmetry": 0.5, "Vzz_axis": "along b", "isotope": "63Cu", "quadrupole_coupling_size_MHz": 18.5, "highest_NQR_line_MHz": 9.6}, "Cu3": {"Vzz_1e21_V_per_m2": -4.1, "asymmetry": 0.84, "Vzz_axis": "along a", "isotope": "63Cu", "quadrupole_coupling_size_MHz": 21.8, "highest_NQR_line_MHz": 12.1}, "Ag": {"Vzz_1e21_V_per_m2": 7.57, "asymmetry": 0.38}}}, "ground_state": {"method": "r²SCAN", "program": "dft", "energy_above_hull_meV_per_atom": 56, "magnetic_order": "none"}, "notes_on_the_results": {"notes": ["By Löwdin's projections, Cu1's d orbitals hold 9.79 electrons, and dxy + dx²−y² − (dxz + dyz)/2 − dz² is 0.00, with z along the axis of Vzz; Cu2's d orbitals hold 9.80 electrons, and dxy + dx²−y² − (dxz + dyz)/2 − dz² is 0.00, with z along the axis of Vzz; Cu3's d orbitals hold 9.79 electrons, and dxy + dx²−y² − (dxz + dyz)/2 − dz² is 0.00, with z along the axis of Vzz. These counts move charge from anions to cations, so they compare only between sites with like neighbours, and to about 0.03 electron. A positive imbalance makes Vzz more positive, but uneven p orbitals, which aren't counted, often outweigh it.", "At Ba1, Ba2, Ba3, Ba4 and Ag, a coarser mesh of k-points may change the gradient by up to a quarter, or by 0.04 × 10²¹ V/m² where it is small.", "Where the asymmetry is near 1, Vzz's sign and axis say little."]}, "run_times": {"this_property": ["r²SCAN single point with electric field gradients, 2 runs (8 atoms): 30 s (672 k-points) and 58 s (1,500 k-points) on 16 vCPUs (AMD EPYC).", "r²SCAN single point (8 atoms, 324 k-points): 82 s on 4 vCPUs (AMD EPYC).", "Together these used 29 vCPU-minutes."]}}